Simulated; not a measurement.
{"formula": "PdSbTe", "space_group": "P2_1/c", "property": "Bader charges", "method": {"name": "r²SCAN+rVV10, with Bader's analysis of the density", "program": "our DFT code", "known_error": "In our tests on over 100 crystals, our DFT code's and VASP's mean charges of an element differed by 0.01 e in the median, and by about 0.3 e at most, in perchlorates, where our DFT code's match a calculation with all the electrons."}, "notes": ["A Bader charge is not an oxidation state: in a salt it's usually smaller, and in an alloy it also counts how the atoms share the space.", "Our own script averages the atoms' charges, and gives any maximum of the density on a bond between two like atoms of a non-metal or metalloid to those atoms.", "Electrons between the atoms, as in an electride, count as an atom's unless the density has a maximum there.", "The values leave out spin–orbit coupling."], "caution": "The crystal's structure or ground state is in some doubt; see the notes after the results.", "values": {"mean_charges_e": {"Pd": -0.35, "Sb": 0.44, "Te": -0.1}, "mean_basin_volumes_Å3": {"Pd": 19.4, "Sb": 25.4, "Te": 29.3}}, "structure": {"cell": {"a": 6.849, "b": 6.569, "c": 6.814, "beta": 104.88}, "sites": [["Pd", "4e", 0.2468, 0.005, 0.2535], ["Sb", "4e", 0.1365, 0.1313, 0.8636], ["Te", "4e", 0.3535, 0.629, 0.1507]], "relaxed_in": "r²SCAN+rVV10", "starting_structure": "a calculated one from the Alexandria database"}, "ground_state": {"method": "r²SCAN+rVV10", "program": "our DFT code", "energy_above_hull_meV_per_atom": 22, "magnetic_order": "none"}, "notes_on_the_results": {"notes": ["The remaining notes are on the crystal's structure and ground state.", "The crystal lies 22 meV per atom above another structure of this formula, a measured one (COD 9012265) in space group P2_13."]}, "run_times": {"this_property": ["Our DFT code, r²SCAN+rVV10 single point with Bader charges (12 atoms, 288 k-points): 14 s on 16 vCPUs (AMD EPYC)."]}}